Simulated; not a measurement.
{"what": "the Ga 2p, O 1s and Si 2p XPS lines at a defect", "defect": "a dangling bond on Ga, backed by three N", "passivant": "H", "place": "0.6 Å into the GaN from interface 1, GaN(1-100) under SiO₂", "stack": "SiO₂ on GaN(1-100)", "model": "The clean cell has 269 atoms and is 12.7 × 10.4 Å in the plane. It repeats 13 Å of GaN and 12 Å of amorphous SiO₂, with no vacuum. In the plane the GaN has r²SCAN's lattice constant (a = 3.184 Å). The film is one small, fully bonded network of about 2.2 g/cm³, which stands in for the glass. Each face has seven Ga–O and seven N–Si bonds to the film. The cell is one of 48 networks that were annealed by switching bonds under a model of springs, with four H atoms on chosen sorts of site. The learned potential PET-MAD relaxed the lowest, and r²SCAN chose among eight for a low energy, a clean gap, a small field in the channel and a usual density. The cell was aged until 47 anneals and pushes with PET-MAD proposed nothing that r²SCAN put 0.01 eV lower. r²SCAN then relaxed its atoms and its period. A real interface has many local structures, and this is only one.", "method": "XPS binding energies by ΔSCF in VASP 6.6.1, with plane waves to 420 eV and PAW potentials, in the screened hybrid HSE06, the meta-GGA r²SCAN and the GGA PBEsol, each self-consistent. A binding energy is the total energy with one core electron taken from one atom, less the ground state's, with the atoms held. The valence electrons relax about the hole. The hole is spherical and has no spin, and the other core electrons are frozen, so there are no multiplets, spin–orbit splittings, satellites or widths. The structures were relaxed beforehand in our DFT code's HSE06. The runs have the one k-point (¼, ¼, ¼). The electron leaves the cell, and the hole's periodic images are removed by this study's own solution of Komsa and Pasquarello's model, with the layers' calculated optical permittivities. That leaves a lone hole at its nearest interface, with the thick layer on each side going on for ever, and with any layer of under 8.5 Å between them as it is. No layer has free carriers. The defect has the lowest form that a search found near its site, from starts that were built by rule or proposed by learned potentials. It's named as it was built, and its bonds show what it became. Only a few of the added and near atoms have a hole. Most near ones were picked for a bond to an added atom or for the largest change of their potential in our DFT code, so they aren't typical. Each charge has the spin that a search for lower electronic states found in our DFT code, and keeps it with the hole. Of the charges that stayed at the defect, those given are up to three that HSE06 has lowest as the Fermi level crosses the gap of GaN, with the one at its top, and the neutral one of a bare O vacancy. None under −4 was tried, and those over +4 only for some impurities and added protons. The defect's own images are removed by that model too, with static permittivities, and its cell is lined up with the clean stack at the far atoms. The PAW files are Ga_d, H, N, O and Si_GW. VASP's warning from BRMIX comes once, as a charged cell's run starts from neutral atoms' densities, and is harmless there. Where mixing didn't settle, a run went on by direct minimisation, and any error from FEXCP is that first try's.", "known_errors": "Against measurements, this study's HSE06 values (r²SCAN's at metals) were off on average by 0.32 eV (28.4%) in 55 shifts of atoms at interfaces or defects (with the right sign in 50 of the 51 of 0.3 eV or more), 0.33 eV (12.1%) in 16 shifts between layers (with the right sign in 16 of the 16 of 0.3 eV or more) and 0.42 eV (42% of a typical shift of 1 eV) in 38 lines counted from another element's or from a metal's Fermi level. Our marks are 25% with nine right signs in ten for each of the first two groups, and 0.5 eV for the third. By those, the first misses. Without GeO₂'s values, whose miss led us to change Ge's PAW file, the first group was 0.29 eV (26.6%) off, and the first misses. 49 more measured values have no calculated one. A measured peak's assignment to a bonding is itself often inferred, and some were measured on another shell, as Ga's and Ge's 3d. Of the shifts in the first two groups, Ga's 6 were 0.39 eV (55%) off, too small; O's 12 were 0.50 eV (32.1%) off; Si's 36 were 0.20 eV (10.8%) off. As a test of the frozen core, HSE06's shifts between gas molecules were set against all-electron ΔSCF in PySCF: Ga 2p was, on average over 2 shifts, 0.08 eV (5%) too large; O 1s was, on average over 15 shifts, 0.02 eV (1%) off; Si 2p was, on average over 5 shifts, 0.26 eV (12%) too large. In r²SCAN, a cell of twice the area moved six shifts in three clean stacks by up to 0.04 eV (4% of a shift of 1 eV), and a 4 × 4 mesh of k-points by up to 0.01. A shift between two layers includes this model's interface dipole. Its error can only be judged from the band offsets, which have the functional's own error too. Over this study's defects the size checks average 0.02, 0.03 and 0.07 eV at charges 0, ±1 and ±2 (about 9, 3 and 6% of the initial-state changes), though far-reaching forms have none. At ±3 and ±4, where few have one, the correction for the defect's images averages 0.4 eV (25%). No higher charge has one, so those are the least sure. ", "notes": ["With the defect in charge +2, the defect has rebonded, and left the site at which it was built; the passivant has left the defect's own atoms, and bonds to O219; the stack's own bond Ga149–H161 has broken.", "A hole and its periodic images can pull an empty level under the filled ones, and the lowest state then has electrons in that level, which sudden photoemission need not put there. Where that happened or was likely, or the run didn't settle, the value is instead that of the state which direct minimisation reaches from the ground state's orbitals, with no empty bands, of which VASP warns. That is so in PBEsol for Ga149 in charge +2."], "conventions": "A shift is positive where the binding energy is higher, and counts from a layer's mean line in the clean stack: Ga 2p from that of the GaN and O 1s and Si 2p from that of the amorphous SiO₂. A mean line is that of the layer's regular inner atoms, with their mean initial state and the mean screening of up to three of them. A shift's initial-state part is that of the core's Kohn–Sham level in the ground state, and its final-state part is the rest, which comes from how the hole is screened. Each binding energy is calculated as a difference from the same line in a gas, and put on an absolute scale by the measured O 1s at 539.9 eV in H₂O (as given in Huang, J. Chem. Theory Comput., 20, 7990, 2024) and Si 2p at 107.3 eV in SiH₄ (as given in Ozaki, arXiv:1607.05544, 2016). A shift uses no measured value. The valence edge of GaN is its bulk's, at the layer's middle in the clean stack, in each functional's own bands, and a crystal's includes spin–orbit coupling. Its distance from this cell's last filled level is our DFT code's, with r²SCAN's for PBEsol. A measurement from the Fermi level is higher by that level's height over the edge. An IAO charge is an atom's charge in our DFT code's intrinsic atomic orbitals, in HSE06, without the hole. Atoms keep their numbers in the clean stack. A depth counts from the plane that divides two layers, which an interface's own atoms can lie on either side of. Both interfaces are GaN(1-100) under SiO₂. Added atoms follow the last. A change is an atom's binding energy with the defect, less its own in the clean stack. Places in Å count from the defect's centre, with z across the layers.", "mean_lines_of_the_clean_stack": [{"line": "Ga 2p", "layer": "GaN", "inner_atoms": 48, "of_which_a_hole_counts_in_the_mean": 1, "shift_eV": "the zero", "Ga 2p binding energy from the valence edge of GaN, less that of gaseous GaCl₃ from the vacuum, eV": {"HSE06": -11.11, "r²SCAN": -10.53, "PBEsol": -10.19}, "standard_deviation_of_their_initial_state_shifts_in_PBEsol_eV": 0.05, "slope_of_the_layer's_initial_state_shifts_along_z_in_PBEsol_eV_per_nm": 0.0, "part of the line that is screening by the other layers, in the continuum model, eV": 0.05}, {"line": "Si 2p", "layer": "amorphous SiO₂", "inner_atoms": 19, "of_which_a_hole_counts_in_the_mean": 3, "shift_eV": "the zero", "Si 2p binding energy from the valence edge of GaN, eV": {"HSE06": 100.63, "r²SCAN": 101.19, "PBEsol": 101.28}, "standard_deviation_of_their_initial_state_shifts_in_PBEsol_eV": 0.22, "slope_of_the_layer's_initial_state_shifts_along_z_in_PBEsol_eV_per_nm": 0.37, "part of the line that is screening by the other layers, in the continuum model, eV": -0.16}, {"line": "O 1s", "layer": "amorphous SiO₂", "inner_atoms": 36, "of_which_a_hole_counts_in_the_mean": 3, "shift_eV": "the zero", "O 1s binding energy from the valence edge of GaN, eV": {"HSE06": 529.73, "r²SCAN": 530.36, "PBEsol": 530.69}, "standard_deviation_of_their_initial_state_shifts_in_PBEsol_eV": 0.16, "slope_of_the_layer's_initial_state_shifts_along_z_in_PBEsol_eV_per_nm": 0.37, "part of the line that is screening by the other layers, in the continuum model, eV": -0.13}], "the_same_atoms_in_the_clean_stack": [{"atom": "Ga149", "place": "0.7 Å into the GaN from interface 1", "bonds_angstrom": {"H161": 1.521, "N132": 1.966, "N139": 1.969, "N151": 1.991}, "iao_charge": 0.64, "Ga 2p shift, eV": {"HSE06": -0.41, "r²SCAN": -0.36, "PBEsol": -0.35}, "parts_of_PBEsol's_shift_eV": {"initial_state": -0.43, "final_state": 0.08}}, {"atom": "O219", "place": "0.8 Å into the amorphous SiO₂ from interface 1", "bonds_angstrom": {"Si182": 1.595, "Ga150": 1.825}, "bond_angles_degrees": [125], "iao_charge": -0.86, "O 1s shift, eV": {"HSE06": -1.28, "r²SCAN": -1.3, "PBEsol": -1.29}, "parts_of_PBEsol's_shift_eV": {"initial_state": -0.21, "final_state": -1.08}}, {"atom": "Si182", "place": "0.8 Å into the amorphous SiO₂ from interface 1", "bonds_angstrom": {"O219": 1.595, "O221": 1.616, "O252": 1.629, "N156": 1.766}, "iao_charge": 1.72, "Si 2p shift, eV": {"HSE06": -0.67, "r²SCAN": -0.7, "PBEsol": -0.68}, "parts_of_PBEsol's_shift_eV": {"initial_state": -0.11, "final_state": -0.57}}], "with_the_defect": [{"charge": "+2", "net_spin_moment_mu_B": 0, "Fermi levels at which our DFT code's HSE06 has it lowest of the charges that stayed at the defect, in eV over the valence edge of GaN where that layer comes nearest, in a gap of 3.21 eV": [0.0, 1.81], "place": "0.3 Å into the amorphous SiO₂ from interface 1", "new_bonds_angstrom": {"H161–O219": 0.97}, "broken_bonds_angstrom": {"Ga149–H161": 4.51}, "atoms_with_a_hole": [{"atom": "Ga149", "which": "2.3 Å from the defect's centre", "place": "1.0 Å into the GaN from interface 1", "bonds_angstrom": {"N132": 1.855, "N139": 1.872, "N151": 1.88}, "bond_angles_degrees": [116, 116, 117], "iao_charge": 0.99, "Ga 2p shift, eV": {"HSE06": 2.21, "r²SCAN": 2.0, "PBEsol": 1.97}, "parts_of_PBEsol's_shift_eV": {"initial_state": 1.99, "final_state": -0.02}, "change_eV": {"HSE06": 2.62, "r²SCAN": 2.36, "PBEsol": 2.33}, "parts_of_PBEsol's_change_eV": {"initial_state": 2.41, "final_state": -0.08}}, {"atom": "O219", "which": "1.7 Å from the defect's centre", "place": "0.9 Å into the amorphous SiO₂ from interface 1", "bonds_angstrom": {"H161": 0.973, "Si182": 1.714, "Ga150": 1.995}, "bond_angles_degrees": [113, 117, 122], "iao_charge": -0.72, "O 1s shift, eV": {"HSE06": 3.17, "r²SCAN": 3.07, "PBEsol": 2.84}, "parts_of_PBEsol's_shift_eV": {"initial_state": 3.44, "final_state": -0.6}, "change_eV": {"HSE06": 4.45, "r²SCAN": 4.37, "PBEsol": 4.13}, "parts_of_PBEsol's_change_eV": {"initial_state": 3.64, "final_state": 0.49}}, {"atom": "Si182", "which": "3.1 Å from the defect's centre", "place": "0.9 Å into the amorphous SiO₂ from interface 1", "bonds_angstrom": {"O221": 1.59, "O252": 1.603, "O219": 1.714, "N156": 1.726}, "iao_charge": 1.74, "Si 2p shift, eV": {"HSE06": 1.37, "r²SCAN": 1.29, "PBEsol": 1.2}, "parts_of_PBEsol's_shift_eV": {"initial_state": 1.79, "final_state": -0.59}, "change_eV": {"HSE06": 2.05, "r²SCAN": 1.99, "PBEsol": 1.88}, "parts_of_PBEsol's_change_eV": {"initial_state": 1.9, "final_state": -0.02}}], "near_atoms_angstrom": {"O219": [1.43, -0.82, 0.58], "Ga150": [1.41, 0.21, -1.13], "N139": [-0.21, -0.47, -1.91], "H161": [1.8, -0.32, 1.32], "Ga149": [-1.8, 0.31, -1.32], "O222": [-1.14, -1.38, 1.85], "Si182": [1.63, -2.52, 0.61], "N151": [-1.81, 2.19, -1.17], "O225": [1.87, 2.03, 1.73], "Si172": [-1.87, 2.81, 0.5], "Ga133": [-0.19, 2.85, -2.04], "Ga114": [-0.19, 0.2, -3.84], "N132": [-3.38, -0.48, -1.89], "O252": [3.08, -2.8, 1.25], "O239": [4.29, -0.62, 0.49], "Ga131": [-3.37, -2.43, -1.69], "Ga129": [-3.42, 2.86, -2.06], "O249": [3.49, 1.42, 3.41], "Ga113": [-3.41, 0.19, -3.8]}, "PBEsol's initial-state changes of the near atoms' lines, with no hole, eV": {"O219 1s": 3.64, "Ga150 2p": 1.75, "N139 1s": 1.69, "Ga149 2p": 2.41, "O222 1s": 1.21, "Si182 2p": 1.9, "N151 1s": 1.48, "O225 1s": 1.19, "Si172 2p": 1.08, "Ga133 2p": 1.04, "Ga114 2p": 1.15, "N132 1s": 1.4, "O252 1s": 1.36, "O239 1s": 1.06, "Ga131 2p": 0.86, "Ga129 2p": 0.9, "O249 1s": 0.8, "Ga113 2p": 0.98}}], "agreement_of_the_functionals_on_the_changes": {"margin": 0.1, "all methods": {"on_each_atom's_sign": {"agree": 3, "disagree": 0}, "on_each_pair's_order": {"agree": 3, "disagree": 0}}, "r²SCAN against HSE06": {"on_each_atom's_sign": {"agree": 3, "disagree": 0}, "on_each_pair's_order": {"agree": 3, "disagree": 0}, "mean_difference": -0.133, "mean_absolute_difference_as_percent_of_the_mean_size": 4.4, "mean_absolute_difference_in_changes_between_atoms_as_percent_of_their_mean_size": 8.3}, "PBEsol against HSE06": {"on_each_atom's_sign": {"agree": 3, "disagree": 0}, "on_each_pair's_order": {"agree": 3, "disagree": 0}, "mean_difference": -0.26, "mean_absolute_difference_as_percent_of_the_mean_size": 8.6, "mean_absolute_difference_in_changes_between_atoms_as_percent_of_their_mean_size": 6.3}}, "median minutes for one hole on 32 CPUs, with each functional starting from the last one's orbitals": {"PBEsol": 6.8, "r²SCAN": 7.9, "HSE06": 60.4}, "run_times": ["single points of the ground state in VASP, in PBEsol, then r²SCAN, then HSE06, 2 runs (269 atoms): 4,397 to 4,756 s each on 32 vCPUs (AMD EPYC, Intel Xeon).", "single points with a core hole in VASP, in PBEsol, then r²SCAN, then HSE06, 13 runs (269 atoms): 3,253 to 7,106 s each on 32 vCPUs (AMD EPYC, Intel Xeon).", "single points with a core hole in VASP, in PBEsol, then r²SCAN (269 atoms): 1,223 s on 32 vCPUs (AMD EPYC).", "single points with a core hole and no empty bands in VASP, from PBEsol's ground state, in PBEsol (269 atoms): 580 s on 32 vCPUs (AMD EPYC)."]}